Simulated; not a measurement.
{"step": "Cu(dmap)2* → Cu(CH3N(CH3)CH2CH(CH2)O)(dmap)* + H*", "covered_by": "C2H5*, 10 in the cell, or 5.5 a nm²", "abbreviations": {"dmap": "1-dimethylamino-2-propoxide, C5H12NO"}, "face": "θ-CuAl₂(001)", "about": "Part of a network of reactions for the thermal atomic layer deposition of CuAl2 on itself. The slab was cut from the crystal at rev-vdW-DF2's lattice (a = 6.044, c = 4.870 Å), and is 7.1 Å thick, with its lowest 55% of atoms held and Al outermost. In rev-vdW-DF2 it had the lowest surface energy of 29 endings of 9 low-index faces that aren't polar, each in its smallest cell, at chemical potentials midway between those of the film's equilibria with its two neighbouring solids. In rev-vdW-DF2's tests of this slab with Cl, CO and an adatom, a finer k-mesh than the energies' moved an energy of adsorption by up to 0.07 eV (5.8%), a wider cell (where the site was the same) by 0.02 eV (1.8%), and more held layers by 0.10 eV (8.0%), where the percentages are of those energies' mean size. The film is taken to be this form of the crystal, though it may grow in another, or be amorphous.", "method": "Plane-wave PAW DFT in our DFT code. rev-vdW-DF2 made the structures and vibrations, from starts that learned potentials proposed, and r²SCAN+rVV10, optB88-vdW and RPBE are single points on those structures. optB88-vdW is close kin to rev-vdW-DF2, so their agreement shows little. RPBE has no dispersion, so it binds large fragments too weakly, to the slab and to each other. A star marks what is adsorbed. Energies are electronic, with no zero-point energy unless they say so. PET-MAD ran with D3 dispersion. The slab is Al80Cu30, with its lowest 60 atoms held, in a cell of 1.83 nm² by 27.5 Å, with a dipole correction. Its k-mesh is 2×2 shifted for structures and 3×3 for energies, which are extrapolated from a Gaussian smearing of 0.2 eV. Each energy had a search for lower electronic states. rev-vdW-DF2's also tested for a magnet, and the other methods have spin only where it found one. In a bond or a structure the slab's atoms are marked (s) and the layer's (l), and z is from the slab's highest atom under the layer alone. Atoms count as bonded within 1.22 times the sum of their covalent radii plus 0.1 Å, and hollows of different stacking aren't told apart. Wavenumbers are with the slab held still, so by the reduced mass the stretch of a bond to one of its atoms is too low, by up to about half where that atom is much the lighter. The layer is held still too, so the stretch of a heavy atom's bond to one of its light atoms can be several times too low. The layer's copies are spectators, and whatever the equation names is added to them. Every structure has that same count, which stay whole on the slab but are arranged anew, and its energy is taken against the layer alone, as its own search arranged it, which needn't be the lowest way. What is added can squeeze the spectators into the rest of a small cell, which can cost more than on a wide face at this coverage. Only a metal atom that is added, bare or in a complex, may bond to spectators, and not if one of its ligands is their like. Any other bond to one counts as another species, and so as another step. Whether such a layer would form, or last at a process's temperature, isn't tested here. Each reactant and product is at its lowest found, in a cell of its own with the whole layer. But Cu(dmap)2* was sought by landing the free molecule, so a lower form may lie behind a barrier. A path may pass through such a form, and the values still count from the given one.", "the_layer_alone_in_rev-vdW-DF2": {"copies_by_their_bonds": {"C to 1 Al": 10}, "it_rebuilds_the_face": "It moves atoms of the slab by up to about 1.0 Å."}, "search": "The learned potential PET-MAD began 18 scans and 40 guesses with the bonds half made, tried tops in 112 further arrangements of the spectators, and refined the lowest. A further search put DFT's top on the clean face among the spectators. DFT tried only the lowest few paths, and a lower one may exist. Moves between sites, of the spectators too, are taken to be faster than the step.", "known_errors": ["Against 15 barriers of small molecules on Ru, Rh, Ir and NiAl, derived from measurements (three are those of functionals that match molecular beams, one of them RPBE), the mean absolute error was 0.41 eV (46% of the mean size) in rev-vdW-DF2, 0.50 (55%) in r²SCAN+rVV10, 0.35 (39%) in optB88-vdW and 0.16 (18%) in RPBE. On average rev-vdW-DF2 put the 7 from the gas 0.56 eV (77%) too low, the 5 splittings on the surface 0.29 eV (31%) too low and the 3 recombinations 0.28 eV (22%) too high. In rev-vdW-DF2, 29 differences between them of over 0.2 eV (0.87 on average) were 58% off, and 86% had the right sign. So rev-vdW-DF2 missed our pass mark (0.2 eV and 25%, with differences under 50% off and 85% right in sign). RPBE met it. Trends between faces are barely tested. No measured case had a halogen, a precursor or a large ligand, or was on Mo or a silicide.", "In all 26 whole reactions that were checked against tabulated enthalpies (of metal halides, carbonyls and RuO₄), all four methods put the way from the gaseous precursor to the film too far uphill, by a mean 1.6 to 1.9 eV a molecule (47% to 57% of the mean size). Their spread doesn't show this error, and how it's shared among the steps is unknown.", "That check is of clean faces. Among spectators only two values were checked, water's binding among O on Ru and CO's barrier to burning among O on Rh (with 0.44 of a layer, against the measured 0.5), and the mean absolute error was 0.18 eV (20% of the mean size) in rev-vdW-DF2, 0.33 (37%) in r²SCAN+rVV10, 0.18 (21%) in optB88-vdW and 0.27 (30%) in RPBE. These are too few for a pass.", "A lower arrangement may exist. A fragment that is no step's reactant has seldom had such a start.", "Of 161 random states and tops on covered faces, a search twice as long from another seed found one lower by over 0.1 eV for 29 (18%), by 1.12 eV at most, and only a higher one for 25. It found one for 1 of the 2 that had none.", "In 14 random cases with no spin in the narrower cells, VASP's r²SCAN+rVV10 gave the saddles' heights over their two ends within 0.008 eV of this program's on average (1.0% of their mean size), and 0.04 eV at worst."], "outcome": "The top is a saddle that was converged on DFT's forces, with a negative curvature along its mode. DFT relaxations from its two sides gave the structures before and after it. Those could stop at 0.05 eV/Å, so either may be a shelf and no true minimum.", "top_above_the_reactants_eV": {"covered": {"rev-vdW-DF2": 1.52, "r²SCAN+rVV10": 1.85, "optB88-vdW": 1.48, "RPBE": 1.5, "range": "0.37 eV, 23% of their mean size (0.37 eV without RPBE)"}, "clean": {"rev-vdW-DF2": 1.85, "r²SCAN+rVV10": 1.95, "optB88-vdW": 1.85, "RPBE": 1.78}}, "top_above_the_free_molecule_eV": {"covered": {"rev-vdW-DF2": 0.55, "r²SCAN+rVV10": 0.44, "optB88-vdW": 0.23, "RPBE": 4.52, "range": "4.29 eV, 299% of their mean size (0.32 eV without RPBE)", "signs": "agree"}, "clean": {"rev-vdW-DF2": -2.99, "r²SCAN+rVV10": -3.1, "optB88-vdW": -3.16, "RPBE": -0.86}}, "rise_of_the_top_from_the_clean_face_eV": {"rev-vdW-DF2": 3.54, "r²SCAN+rVV10": 3.54, "optB88-vdW": 3.4, "RPBE": 5.38, "range": "1.98 eV, 50% of their mean size (0.14 eV without RPBE)", "signs": "agree"}, "rates": {"about": "By transition-state theory, at kT/h over the highest in free energy of the top and the two sides, with no tunnelling, diffusion or count of equivalent paths. Where two fragments meet, a constant is per site, and is to be multiplied by both coverages. The adsorbate's atoms vibrate harmonically on a rigid slab, with imaginary modes and those under 50 cm⁻¹ raised to that, which understates the entropy of what is loosely bound. They leave out the layer's own vibrations and the entropy of its arrangements. The products apart have no energy here, so no rise to them is counted.", "°C": [200, 300, 400], "forward": {"rev-vdW-DF2_zero_point_change_to_the_top_eV": -0.21, "rev-vdW-DF2_prefactor_over_the_top_at_300_°C_per_s": "2.1e+13", "log10_rate_constant_per_s": {"rev-vdW-DF2": [-0.7, 1.8, 3.6], "r²SCAN+rVV10": [-4.3, -1.1, 1.1], "optB88-vdW": [-0.3, 2.2, 3.9], "RPBE": [-0.5, 2.0, 3.7], "range": [4.0, 3.3, 2.8], "range_without_RPBE": [4.0, 3.3, 2.8]}}, "from_the_gas": {"about": "Of an ideal gas that is trapped at every collision, and then either leaves or takes this step, on 15 sites a nm². It assumes a free way to where the path begins, which may be a ready hole in the layer, so the real chance may be orders of magnitude lower.", "collisions_per_site_and_s_at_10_Pa": [4900.0, 4500.0, 4100.0], "log10_chance_per_collision_if_the_way_in_is_free": {"rev-vdW-DF2": [-12.8, -11.8, -11.0], "r²SCAN+rVV10": [-11.6, -10.8, -10.2], "optB88-vdW": [-9.4, -9.0, -8.7], "RPBE": [-55.1, -46.7, -40.8], "range": [45.7, 37.7, 32.1], "range_without_RPBE": [3.4, 2.8, 2.3]}}}, "in_rev-vdW-DF2": {"apart": {"Cu(dmap)2*": "Cu to 3 Al; O to 1 Al; O to 2 Al"}, "along_the_path": {"before": {"eV_against_the_top_on_the_structures_mesh": -1.47, "parting_C21–H24_Å": 1.1, "bonded": "Cu to 3 Al; O to 1 Al; O to 2 Al"}, "top": {"eV_against_the_top_on_the_structures_mesh": 0.0, "parting_C21–H24_Å": 1.6, "bonded": "Cu to 3 Al; O to 1 Al; C to 1 Al (×2); H to 1 Al; O to 2 Al"}, "after": {"eV_against_the_top_on_the_structures_mesh": -1.15, "parting_C21–H24_Å": 2.87, "bonded": "Cu to 3 Al; O to 1 Al; C to 1 Al (×2); H to 2 Al; O to 2 Al"}}, "at_the_top": {"bonds_to_the_slab_Å": {"Cu1–Al(s)": [2.44, 2.54, 2.65], "O8–Al(s)": [1.84], "C21–Al(s)": [2.24], "H24–Al(s)": [1.93], "C25–Al(s)": [2.47], "O27–Al(s)": [1.83, 1.9]}, "own_bonds_Å": {"C2–C6": 1.52, "Cu1–O8": 2.12, "C6–O8": 1.44, "C6–C9": 1.55, "C9–N12": 1.46, "N12–C13": 1.45, "N12–C17": 1.45, "C21–C25": 1.52, "C25–O27": 1.46, "C25–C28": 1.51, "Cu1–N31": 2.17, "C28–N31": 1.5, "N31–C32": 1.48, "N31–C36": 1.48}, "bader_charge_e": -2.69, "bader_charges_e": {"Cu1": -0.22, "C2": 0.02, "C6": 0.49, "O8": -1.3, "C9": 0.34, "N12": -0.95, "C13": 0.34, "C17": 0.34, "C21": -0.39, "C25": 0.42, "O27": -1.46, "C28": 0.29, "N31": -0.94, "C32": 0.29, "C36": 0.3}, "work_function_eV": {"the_layer_alone": 4.19, "with_it": 3.42}, "wavenumbers_cm-1": "1262i 44 69 85 87 98 103 116 126 139 143 153 167 172 175 187 207 218 244 253 261 268 293 320 335 343 357 365 391 404 430 434 459 462 483 489 511 533 559 651 802 841 844 856 865 919 925 932 969 980 1012 1025 1027 1037 1041 1081 1085 1089 1101 1103 1108 1144 1159 1170 1177 1217 1242 1248 1260 1272 1296 1297 1319 1327 1344 1358 1359 1389 1390 1396 1411 1413 1421 1423 1426 1430 1432 1432 1440 1443 1449 1454 1460 1471 2786 2797 2809 2872 2901 2908 2920 2931 2966 2972 2998 3001 3007 3010 3015 3015 3017 3022 3034 3036 3079 3086 3121", "to_the_nearest_spectators_Å": ["H7–H(l) 1.90", "H35–H(l) 1.92", "H23–H(l) 1.98"], "structure_Å": "Cu1 0.00 0.00 1.44; C2 -1.22 -2.41 3.11; H3 -0.23 -1.99 3.33; H4 -1.48 -3.11 3.93; H5 -1.15 -2.98 2.17; C6 -2.27 -1.31 2.99; H7 -3.26 -1.77 2.89; O8 -2.02 -0.54 1.80; C9 -2.28 -0.39 4.23; H10 -1.42 -0.67 4.89; H11 -2.11 0.63 3.87; N12 -3.50 -0.39 5.01; C13 -3.53 0.74 5.93; H14 -2.67 0.72 6.65; H15 -4.46 0.73 6.51; H16 -3.48 1.68 5.37; C17 -3.69 -1.64 5.72; H18 -3.68 -2.48 5.02; H19 -4.67 -1.64 6.23; H20 -2.90 -1.82 6.48; C21 1.14 4.83 1.74; H22 1.90 5.26 2.39; H23 0.14 5.13 2.08; H24 1.43 6.00 0.70; C25 1.25 3.32 1.67; H26 2.30 3.04 1.49; O27 0.47 2.98 0.48; C28 0.75 2.63 2.92; H29 -0.32 2.82 3.06; H30 1.30 3.09 3.76; N31 1.00 1.16 2.98; C32 2.43 0.91 2.74; H33 2.68 -0.11 3.05; H34 3.04 1.62 3.32; H35 2.65 1.01 1.67; C36 0.74 0.77 4.39; H37 1.50 1.23 5.05; H38 -0.25 1.11 4.70; H39 0.81 -0.32 4.49; Al(s) 0.11 1.48 -0.50; Al(s) -2.11 -0.61 -0.04; Al(s) 0.52 -1.42 -0.60; Al(s) 1.01 4.53 -0.47; H(l) -4.21 -3.11 1.95; H(l) 4.36 0.16 1.45; H(l) -1.80 5.52 2.01"}}, "notes": ["In RPBE the reactant lies above the free molecule at this structure, so barriers and rates from that state mean little there."], "doubts": ["Some of these results are doubtful; see the notes after them."], "notes_on_the_results": {"doubts": ["Cu(dmap)2*, with the layer, moves an atom of the slab by about 1.17 Å, so it doesn't simply lie on the face as that was cut.", "In rev-vdW-DF2 1 of 4 starts of Cu(dmap)2* didn't stay as they were. The lowest of those became Cu(dmap)* + dmap*, 0.39 eV above the given state, which may be short-lived.", "On PET-MAD 33 of 112 starts of Cu(dmap)2* broke up, so it may split where it reaches the slab, as most of those starts put it in a ready hole in the layer. Its state is only the lowest that stayed whole.", "Cu(dmap)2* on the clean face is 0.27 eV higher in rev-vdW-DF2 in the lowest pose found with no bond past the usual limit.", "The top, with the layer, moves an atom of the slab by about 0.95 Å, so it doesn't simply lie on the face as that was cut."]}, "run_times": ["a search for a fragment's layers with the learned potential PET-MAD (250 atoms): 13,438 s on 16 vCPUs (AMD EPYC).", "anneals by molecular dynamics, and relaxations with a learned potential, and not DFT (180 atoms): 145 s on one shared H100.", "relaxations with a learned potential, and not DFT (180 atoms): 3 s on one shared H100.", "rev-vdW-DF2 relaxation of a slab in our DFT code, 5 runs (180 atoms): 148 to 544 s each on 16 vCPUs (AMD EPYC, Intel Xeon).", "rev-vdW-DF2 single point on a slab in our DFT code, with a search for lower electronic states, 3 runs (180 atoms): 61 to 376 s each on 16 vCPUs (AMD EPYC).", "a search for a fragment's poses with the learned potential PET-MAD (149 atoms): 1,717 s on 16 vCPUs (AMD EPYC).", "a search for a step's saddles with the learned potential PET-MAD, 3 runs (149 to 219 atoms): 2,081 to 4,642 s each on 16 vCPUs (AMD EPYC, Intel Xeon).", "a search for a fragment's poses among spectators with the learned potential PET-MAD (219 atoms): 7,949 s on 16 vCPUs (AMD EPYC).", "rev-vdW-DF2 search for a saddle and its ends in our DFT code, with the learned potential PET-MAD choosing the steps, 3 runs (219 atoms): 824 to 6,445 s each on 16 vCPUs (AMD EPYC, Intel Xeon).", "r²SCAN+rVV10 single point on a slab in our DFT code, with a search for lower electronic states (180 atoms): 336 s on 16 vCPUs (AMD EPYC).", "optB88-vdW single point on a slab in our DFT code, with a search for lower electronic states (180 atoms): 128 s on 16 vCPUs (Intel Xeon).", "RPBE single point on a slab in our DFT code, with a search for lower electronic states (180 atoms): 129 s on 16 vCPUs (AMD EPYC).", "rev-vdW-DF2 single point on a slab in our DFT code, with a search for lower electronic states (219 atoms): 225 s on 32 vCPUs (Intel Xeon).", "r²SCAN+rVV10 single point on a slab in our DFT code, with a search for lower electronic states (219 atoms): 167 s on 32 vCPUs (AMD EPYC).", "optB88-vdW single point on a slab in our DFT code, with a search for lower electronic states (219 atoms): 53 s on 32 vCPUs (AMD EPYC).", "RPBE single point on a slab in our DFT code, with a search for lower electronic states (219 atoms): 67 s on 32 vCPUs (Intel Xeon).", "rev-vdW-DF2 force constants of an adsorbate by finite differences in our DFT code, 7 runs (219 atoms): 919 to 2,219 s each on 16 vCPUs (AMD EPYC, Intel Xeon)."]}